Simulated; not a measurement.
{"formula": "Mn2SiSe4", "space_group": "Pnma", "property": "lattice thermal conductivity", "of": {"temperature_K": 600}, "method": {"name": "the phonons' Boltzmann equation with three-phonon, four-phonon and isotope scattering but none by spins, and wave-like tunnelling between branches, on forces from r²SCAN", "program": "The DFT code, phono3py 4.13 and FourPhonon 1.3, with our own scripts for the force constants", "known_error": "In our test of r²SCAN near 300 K on 7 crystals with such strongly damped phonons, it was typically a factor of 1.4 from the measured value, and mostly too low. None of those was a metal or a magnet, or held hydrogen."}, "notes": ["The crystal is taken as perfectly ordered, and any mixing of its elements on one kind of site, as in a solid solution, would usually lower the conductivity, and greatly if their masses differ widely.", "The conductivity is a mean over directions, for the perfect lattice as it is at 0 K, whether or not that survives to this temperature.", "The force constants were fitted to the forces in 50 randomly displaced supercells, with Born charges found by perturbation theory with PBEsol+U, on the crystal as relaxed in that, with a U of 3.9 eV on Mn.", "The forces are those of the antiferromagnetic state that was calculated, at 0 K. Heat that the spins carry is left out, and so is their scattering of phonons. That scattering would lower the lattice's part, above all where the spins are disordered. In our test at 300 K, MnF₂, MnO and MnTe, and NiO and Fe₂O₃ with a U, came out at 0.7 to 1.4 times their measured conductivities, but Cr₂O₃ at 3.4 times.", "The strongest bonds set the cubic forces' share, which says little of a loosely held atom.", "The carriers' medians are weighted by the heat that each mode carries, and that of the free path needn't be the product of the other two. These medians follow whichever modes still carry the heat, so more scattering can raise them.", "Branches are counted from the lowest at each wavevector.", "The phonons' mesh has 189 wavevectors, and a listed mode's share of the heat is that of all its equivalent wavevectors together. The modes nearest Γ also stand for the longer waves that the mesh misses, so their shares, and those of the lowest frequencies, depend on the mesh.", "Tunnelling between branches is in the conductivity, and is left out of the shares of the heat and of the medians.", "The grains' walls are taken to scatter every phonon. The values by axis within one grain have the bulk crystal's tunnelling.", "An element's sites are numbered in the order in which the structure lists them.", "The heat capacity and the diffusivity too are the vibrations' alone.", "Wavevectors q are in the reciprocal axes of the conventional cell.", "The remaining notes are on the crystal's structure and ground state.", "r²SCAN can choose the wrong magnetic order, or give one to a crystal that really has none."], "caution": "Some of these results are doubtful; see the notes after them.", "values": {"conductivity_W_per_m_K": 1.0, "conductivity_by_axis_W_per_m_K": {"a": 0.77, "b": 0.95, "c": 1.4}, "isotopically_pure_conductivity_W_per_m_K": 1.0, "conductivity_in_100_nm_grains_W_per_m_K": 0.9, "conductivity_by_axis_within_one_100_nm_grain_W_per_m_K": {"a": 0.7, "b": 0.84, "c": 1.2}, "frequency_below_which_heat_is_carried_in_100_nm_grains_cm-1": {"50%": 43, "90%": 116}, "percent_of_heat_by_the_lowest_three_branches_in_100_nm_grains": 56, "lattice_thermal_diffusivity_mm2_per_s": 0.58, "isochoric_heat_capacity_MJ_per_m3_K": 1.77, "heat_carriers": {"median_free_path_nm": 11, "median_speed_km_per_s": 2.1, "median_lifetime_ps": 4.4, "percent_of_heat_capacity_that_carries_half_the_heat": 0.69}, "frequency_below_which_heat_is_carried_cm-1": {"50%": 39, "90%": 108}, "percent_of_heat_by_frequency_cm-1": {"0 to 40": 51, "40 to 60": 24, "60 to 80": 8, "80 to 100": 6, "100 to 120": 3, "120 to 140": 2, "140 to 160": 1, "over 160": 4}, "percent_of_heat_by_branch": {"1": 17, "2": 26, "3": 19, "4": 4, "5": 6, "6": 1, "7 to 84": 26}, "modes_that_carry_the_most_heat": [{"branch": 3, "at": "q = (0, 0, 1/9)", "equivalent_wavevectors": 2, "frequency_cm-1": 30, "speed_km_per_s": 5.0, "lifetime_ps": 21, "percent_of_heat": 7.6}, {"branch": 2, "at": "q = (1/3, 0, 1/9)", "equivalent_wavevectors": 4, "frequency_cm-1": 26, "speed_km_per_s": 2.5, "lifetime_ps": 21, "percent_of_heat": 4.5}, {"branch": 2, "at": "q = (0, 1/7, 1/9)", "equivalent_wavevectors": 4, "frequency_cm-1": 22, "speed_km_per_s": 2.5, "lifetime_ps": 24, "percent_of_heat": 4.2}, {"branch": 2, "at": "q = (1/3, 1/7, 1/9)", "equivalent_wavevectors": 8, "frequency_cm-1": 30, "speed_km_per_s": 2.4, "lifetime_ps": 10, "percent_of_heat": 3.5}, {"branch": 3, "at": "q = (0, 1/7, 0)", "equivalent_wavevectors": 2, "frequency_cm-1": 25, "speed_km_per_s": 3.9, "lifetime_ps": 14, "percent_of_heat": 3.3}, {"branch": 3, "at": "q = (0, 1/7, 1/9)", "equivalent_wavevectors": 4, "frequency_cm-1": 37, "speed_km_per_s": 4.3, "lifetime_ps": 5.0, "percent_of_heat": 2.5}, {"branch": 5, "at": "q = (1/3, 1/7, 1/9)", "equivalent_wavevectors": 8, "frequency_cm-1": 48, "speed_km_per_s": 3.5, "lifetime_ps": 2.8, "percent_of_heat": 2.1}, {"branch": 5, "at": "q = (1/3, 1/7, 0)", "equivalent_wavevectors": 4, "frequency_cm-1": 42, "speed_km_per_s": 3.5, "lifetime_ps": 4.5, "percent_of_heat": 1.9}], "heat_capacity_weighted_anharmonic_linewidth_percent_of_frequency": 6.0, "cubic_forces_at_classical_thermal_displacements_percent_of_harmonic": 27, "four_phonon_percent_of_heat_carrying_phonons_scattering": 13, "tunnelling_percent_of_conductivity": 31}, "structure": {"cell": {"a": 13.281, "b": 7.755, "c": 6.238}, "sites": [["Mn", "4a", 0, 0, 0], ["Mn", "4c", 0.2313, 0.25, 0.4926], ["Si", "4c", 0.4114, 0.25, 0.9058], ["Se", "4c", 0.0696, 0.25, 0.7421], ["Se", "4c", 0.4077, 0.25, 0.2673], ["Se", "8d", 0.1679, 0.5191, 0.2493]], "relaxed_in": "r²SCAN", "starting_structure": "a calculated one from the Materials Project"}, "ground_state": {"method": "r²SCAN", "program": "dft", "energy_above_hull_meV_per_atom": 7, "magnetic_order": "antiferromagnetic"}, "notes_on_the_results": {"notes": ["The conductivity would be 12% higher without four-phonon scattering, and unchanged in the relaxation-time approximation.", "Our own correction for the longest sound waves, which phono3py's mesh samples poorly, gives 11% of the conductivity.", "Tunnelling isn't calculated again for the mean values without four-phonon scattering, with one isotope of each element and in grains, but is held at 0.32 W/(m K).", "By the fitted force constants, the lowest optical mode at Γ is 42 cm⁻¹, moving the atoms mostly along b, with 69% of its kinetic energy on Se (31% on Se1 and 22% on Se2) and 27% on Mn (26% on Mn1); and the lowest mode of the waves that double the cell, at q = (1/2, 0, 0), is 26 cm⁻¹, moving the atoms mostly along c, with 68% of its kinetic energy on Se (33% on Se3 and 17% on Se1) and 26% on Mn (14% on Mn1 and 12% on Mn2). Under 40 cm⁻¹ the fit can be off by tens of cm⁻¹, and can hide a weak instability.", "At 600 K its phonons are strongly damped. Heat then also shifts their frequencies, which is left out, and can change the value by a third or more.", "A separate calculation of its harmonic spectrum, by frozen waves, found no imaginary mode at its own wavevectors.", "The remaining notes are on the crystal's structure and ground state.", "Without a U, the gap in r²SCAN of a compound with moments on an open d shell can be several times too narrow."]}, "run_times": {"this_property": ["Drawing of randomly displaced supercells: 3 s on 4 vCPUs (Intel Xeon).", "r²SCAN single point, 54 runs (spin-polarised): from 45 s (112 atoms, 2 k-points) to 3.7 min (112 atoms, 6 k-points) on 16 vCPUs (AMD EPYC), summing to 96 min.", "PBEsol+U single point (28 atoms, 18 k-points, spin-polarised): 45 s on 4 vCPUs (AMD EPYC).", "PBEsol+U single point (28 atoms, 72 k-points, spin-polarised): 40 s on 16 vCPUs (AMD EPYC).", "PBEsol+U relaxation (28 atoms, 18 k-points, spin-polarised, 5 steps): 51 s on 16 vCPUs (AMD EPYC).", "PBEsol+U single point with band energies, 2 runs (28 atoms, 72 k-points, spin-polarised): 43 s (bands at 5 k-points) and 75 s (bands at 42 k-points) on 16 vCPUs (AMD EPYC).", "PBEsol+U DFPT permittivity and Born charges with their ground state (28 atoms, 40 k-points, 192-point k-mesh for the field's response in a reduced basis, spin-polarised): 16 min on 32 vCPUs (AMD EPYC).", "phono3py and FourPhonon, phonon Boltzmann transport with three-phonon scattering and randomly sampled four-phonon processes, after a fit of force constants to given forces (28 atoms, 189 three-phonon q-points): 5.5 min on 16 vCPUs (AMD EPYC).", "Together these used 36 vCPU-hours."]}}